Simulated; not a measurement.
{"formula": "MgAl2TiO6", "space_group": "R3", "property": "dielectric response", "method": {"name": "r²SCAN perturbation theory, at 0 K", "program": "dft", "known_error": "In our tests against measurements, in r²SCAN, electronic permittivities under 5, in transition metals' compounds, were typically 10% off (4 crystals), and static ones under 20 were 4% off (85, mostly measured at room temperature)."}, "notes": ["The indices and the reflectance, at normal incidence, hold well below the gap and above the vibrations, and the polarisability is by Clausius and Mossotti's relation. A single permittivity is a mean over directions, and the single index and the reflectance follow from the mean electronic permittivity. The principal indices are listed lowest first, and the birefringence is their spread.", "Tensors have x along a and y in the plane of a and b, and a Born tensor is that of the atom at its site's listed position, with a row for each direction of the field. An element's sites are numbered in the structure's order.", "The listed frequencies are harmonic, at Γ and transverse, with each degenerate set given once. Stability away from Γ wasn't calculated.", "The static permittivity is for a cell that keeps its shape, so it leaves out any part from a piezoelectric strain.", "The remaining notes are on the crystal's structure and ground state.", "In a wide-gap oxide of Ti, V, Nb, Ta, Mo or W, the gap in r²SCAN is typically 0 to 15% below the measured edge of absorption, by our tests."], "structure": {"cell": {"a": 4.918, "c": 13.263}, "sites": [["Mg", "3a", 0, 0, 0], ["Al", "3a", 0, 0, 0.2132], ["Al", "3a", 0, 0, 0.7088], ["Ti", "3a", 0, 0, 0.5036], ["O", "9b", 0.03, 0.3474, 0.7814], ["O", "9b", 0.0552, 0.7004, 0.2782]], "relaxed_in": "r²SCAN", "starting_structure": "a calculated one from the Alexandria database"}, "values": {"static_permittivity": 14.2, "electronic_permittivity": 3.88, "ionic_permittivity": 10.3, "refractive_index": 1.97, "principal_refractive_indices": [1.921, 1.992, 1.992], "birefringence": 0.071, "reflectance_below_the_gap": 0.106, "electronic_polarisability_Å3_per_formula_unit": 10.8, "static_permittivity_tensor": [[13.8, 0, 0], [0, 13.8, 0], [0, 0, 15.0]], "electronic_permittivity_tensor": [[3.97, 0, 0], [0, 3.97, 0], [0, 0, 3.69]], "born_charges_e": [{"site": "Mg", "mean": 2.28, "tensor": [[2.23, 0.34, 0], [-0.34, 2.23, 0], [0, 0, 2.39]]}, {"site": "Al1", "mean": 2.96, "tensor": [[3.35, 0.07, 0], [-0.07, 3.35, 0], [0, 0, 2.17]]}, {"site": "Al2", "mean": 3.19, "tensor": [[2.89, -0.44, 0], [0.44, 2.89, 0], [0, 0, 3.78]]}, {"site": "Ti", "mean": 4.67, "tensor": [[4.98, 0.02, 0], [-0.02, 4.98, 0], [0, 0, 4.07]]}, {"site": "O1", "mean": -2.28, "tensor": [[-2.96, -0.06, 0.63], [-0.01, -1.89, -0.26], [0.74, -0.28, -1.99]]}, {"site": "O2", "mean": -2.09, "tensor": [[-2.43, 0.27, 0.28], [0.22, -1.69, 0.16], [0.2, 0.26, -2.15]]}], "infrared_active_frequencies_cm-1": [249, 300, 306, 322, 359, 388, 389, 425, 460, 474, 500, 528, 532, 592, 600, 688, 697, 729], "permittivity_that_each_adds": [0.05, 2.06, 1.02, 0.92, 0.64, 0.29, 0.8, 0.92, 0.19, 0.29, 0.73, 1.79, 0.3, 0.2, 0.07, 0.01, 0.03, 0.0], "other_optical_frequencies_cm-1": [], "highest_polar_longitudinal_frequency_cm-1": 839}, "ground_state": {"method": "r²SCAN", "program": "dft", "energy_above_hull_meV_per_atom": 46, "magnetic_order": "none"}, "notes_on_the_results": {"notes": ["Of the 10.3 that the ions add to the mean permittivity, 2.06 comes from the vibration at 300 cm⁻¹ (kinetic energy 41% Mg, 35% O and 19% Ti), 1.79 from that at 528 cm⁻¹ (61% O and 37% Al) and 1.02 from that at 306 cm⁻¹ (38% O, 32% Ti and 22% Al). The polar vibrations' mean frequency, weighted by what each adds and taken over inverse squares, is 374 cm⁻¹.", "The lowest optical vibration's kinetic energy is 37% Al, 32% Ti and 27% Mg, and the highest one's 98% O."]}, "run_times": {"this_property": ["r²SCAN DFPT Γ-point phonons, permittivity and Born charges with their ground state (10 atoms, 100 k-points, further k-points of its own for the field's response): 15 s on 16 vCPUs (Intel Xeon)."]}}